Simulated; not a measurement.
{"formula": "Ti3Nb3B4", "space_group": "Amm2", "property": "Bader charges", "method": {"name": "r²SCAN, with Bader's analysis of the density", "program": "our DFT code", "known_error": "In our tests on over 100 crystals, our DFT code's and VASP's mean charges of an element differed by 0.01 e in the median, and by about 0.3 e at most, in perchlorates, where our DFT code's match a calculation with all the electrons."}, "notes": ["Sites are numbered by element in the order of the structure's list, and are given only where an element's atoms differ by 0.05 e or more.", "A Bader charge is not an oxidation state: in a salt it's usually smaller, and in an alloy it also counts how the atoms share the space.", "Our own script averages the atoms' charges, and gives any maximum of the density on a bond between two like atoms of a non-metal or metalloid to those atoms.", "Electrons between the atoms, as in an electride, count as an atom's unless the density has a maximum there."], "caution": "The crystal's structure or ground state is in some doubt; see the notes after the results.", "structure": {"cell": {"a": 3.259, "b": 8.621, "c": 8.65}, "sites": [["Ti", "2a", 0, 0, 0], ["Ti", "4e", 0.5, 0.2506, 0.0731], ["Nb", "2a", 0, 0, 0.6438], ["Nb", "4d", 0, 0.1801, 0.3226], ["B", "2b", 0.5, 0, 0.2163], ["B", "2b", 0.5, 0, 0.428], ["B", "4e", 0.5, 0.1041, 0.8233]], "relaxed_in": "r²SCAN", "starting_structure": "a calculated one from the Alexandria database"}, "values": {"mean_charges_e": {"Ti": 1.13, "Nb": 0.78, "B": -1.44}, "charges_of_unlike_sites_e": {"Ti1": 1.27, "Ti2": 1.07, "B1": -1.46, "B2": -1.39, "B3": -1.45}, "mean_basin_volumes_Å3": {"Ti": 10.3, "Nb": 14.4, "B": 11.8}}, "ground_state": {"method": "r²SCAN", "program": "our DFT code", "energy_above_hull_meV_per_atom": 25, "magnetic_order": "ferromagnetic", "kind_of_order_is_decided_in_this_method": false}, "notes_on_the_results": {"notes": ["The remaining notes are on the crystal's structure and ground state.", "The magnetic order is undecided, since the lowest states are too close to rank with confidence. DFT often gives a metal weak moments that the real one lacks, so this one's may not be real."]}, "run_times": {"this_property": ["Our DFT code, r²SCAN single point with Bader charges (10 atoms, 704 k-points, spin-polarised): 49 s on 16 vCPUs (AMD EPYC)."]}}